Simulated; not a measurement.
{"formula": "GeNbSe4", "space_group": "P2_1", "property": "relaxed structure and formation energy", "method": {"name": "r²SCAN+rVV10", "program": "dft", "known_error": "On layered crystals in our tests, it missed measured formation enthalpies by 0.08 eV per atom and volumes by 1.9% on average."}, "notes": ["The hull is built from a list of measured and predicted phases of these elements, in the same method. Most of those were relaxed by a learned potential and then loosely by DFT, which in a few left the potential's cell as it was.", "In our tests the cohesive energies of 22 transition metals missed by 0.4 eV per atom on average, and a compound carries its elements' errors in proportion.", "A label such as Ge1 counts that element's sites, in the structure's order.", "The formation energy is relative to diamond Ge, bcc Nb and trigonal Se.", "Our list of phases has no other structure of this formula, so none was compared."], "caution": "Some of these results are doubtful; see the notes after them.", "structure": {"cell": {"a": 7.122, "b": 10.252, "c": 7.868, "beta": 103.15}, "sites": [["Ge", "2a", 0.1286, 0, 0.041], ["Ge", "2a", 0.3553, 0.4917, 0.9517], ["Nb", "2a", 0.0475, 0.1966, 0.8079], ["Nb", "2a", 0.393, 0.6954, 0.187], ["Se", "2a", 0.0505, 0.4627, 0.736], ["Se", "2a", 0.1065, 0.7734, 0.9352], ["Se", "2a", 0.2068, 0.5151, 0.3224], ["Se", "2a", 0.2466, 0.7108, 0.4709], ["Se", "2a", 0.2674, 0.2223, 0.5664], ["Se", "2a", 0.3022, 0.0242, 0.7057], ["Se", "2a", 0.3838, 0.2637, 0.039], ["Se", "2a", 0.4311, 0.9653, 0.2499]], "relaxed_in": "r²SCAN+rVV10", "before_relaxation": {"source": "a calculated one from the Alexandria database", "space_group": "Cmc2_1", "cell": {"a": 3.568, "b": 16.718, "c": 10.38}, "sites": [["Ge", "4a", 0, 0.2309, 0], ["Nb", "4a", 0, 0.339, 0.2005], ["Se", "4a", 0, 0.0399, 0.7253], ["Se", "4a", 0, 0.1068, 0.5239], ["Se", "4a", 0, 0.2737, 0.7707], ["Se", "4a", 0, 0.3693, 0.4668]]}}, "values": {"formation_energy_eV_per_atom": -0.6, "energy_above_hull_meV_per_atom": 54, "cohesive_energy_eV_per_atom": 4.21, "band_gap_eV": 0.78, "gap_is_direct": false, "least_direct_gap_eV": 0.86, "density_g_per_cm3": 5.72, "volume_Å3_per_atom": 23.31, "magnetic_order": "none", "dimensions_of_bonding": 2, "is_polar": true, "nearest_neighbours_Å": {"Se–Se": 2.29, "Ge–Se": 2.42, "Nb–Se": 2.62}, "neighbours": {"Ge1": "7 Se (3 at 2.42 to 2.46 and 4 at 3.17 to 3.29 Å) and 1 Nb at 2.70 Å", "Ge2": "4 Se (1 at 2.43, 2 at 2.45 and 1 at 3.21 Å) and 1 Nb at 2.76 Å [3 more Se at 3.33 to 3.37 Å]", "Nb1 and Nb2": "7 Se at 2.62 to 2.81 Å, 1 Ge at 2.70 to 2.76 Å and 1 Nb at 3.15 Å", "Se1 and Se8": "2 Ge at 2.42 to 2.45 Å (90 to 98° apart) and 1 Nb at 2.79 to 2.81 Å", "Se2": "3 Ge (1 at 2.46, 1 at 3.29 and 1 at 3.37 Å) and 2 Nb at 2.62 and 2.63 Å", "Se3 and Se6": "1 Se at 2.29 to 2.31 Å, 2 Nb at 2.64 to 2.78 Å and 2 Ge at 3.17 to 3.33 Å", "Se4 and Se5": "1 Se at 2.29 to 2.31 Å and 2 Nb at 2.67 to 2.75 Å", "Se7": "3 Ge (1 at 2.43, 1 at 3.26 and 1 at 3.34 Å) and 2 Nb at 2.73 and 2.74 Å"}, "shortest_distances_of_other_pairs_Å": {"Ge–Ge": 3.46}, "lowest_mixture_of_other_formulas": [{"formula": "GeSe2", "space_group": "I-42d", "share_of_atoms": 0.5, "formation_energy_eV_per_atom": -0.301, "structure_is_from": "the Materials Project"}, {"formula": "NbSe2", "space_group": "P6_3/mmc", "share_of_atoms": 0.5, "formation_energy_eV_per_atom": -1.009, "structure_is_from": "the Materials Project"}], "energy_above_that_mixture_meV_per_atom": 54}, "notes_on_the_results": {"notes": ["A learned potential took the first steps in at least one of the crystal's relaxations, and DFT finished the one that gave this structure. No distortion of lower symmetry was looked for, except any that an order of spins or orbitals brings, so the crystal may be unstable against one.", "The crystal's relaxation began in space group Cmc2_1 with 12 atoms in the primitive cell, and didn't keep that symmetry.", "The strongest bonds, judged by their lengths, form layers, and the shortest contact between those is Se–Se at 3.54 Å.", "No moments survive from a start with parallel spins.", "The band gap is indirect, from a point near k = (0.24, 0.41, −0.55) to Γ. The least direct gap lies at Γ. Here k is in the reciprocal axes of the conventional cell.", "At its size, the gap in r²SCAN+rVV10 is typically 20 to 40% too narrow, by our tests, and can be under half the real one."]}, "run_times": {"relaxation_and_ground_state": ["The learned potential PET-MAD, first guess at the structure, which DFT may not use (12 atoms): 9 s on 4 vCPUs (Intel Xeon).", "r²SCAN+rVV10 single point, 6 runs (12 atoms): from 21 s (144 k-points, light settings) to 2.2 min (192 k-points, light settings) on 4 vCPUs (Intel Xeon), summing to 5.4 min.", "r²SCAN+rVV10 single point, 24 runs (spin-polarised, light settings): from 14 s (12 atoms, 120 k-points) to 10 min (24 atoms, 60 k-points) on 16 vCPUs, summing to 51 min.", "r²SCAN+rVV10 relaxation, 8 runs: from 1.9 min (12 atoms, 432 k-points, 5 steps) to 35 min (24 atoms, 36 k-points, spin-polarised, 26 steps) on 16 vCPUs, summing to 80 min.", "r²SCAN+rVV10 relaxation, 2 runs (24 atoms, 72 k-points, 2 steps): 2.1 to 3.7 min each on 16 vCPUs (Intel Xeon).", "r²SCAN+rVV10 relaxation (24 atoms, 36 k-points, 2 steps): 9.3 min on 4 vCPUs (Intel Xeon).", "r²SCAN+rVV10 single point, 2 runs (24 atoms): 10 min (20 k-points, spin-polarised) and 13 min (96 k-points) on 4 vCPUs (Intel Xeon).", "r²SCAN+rVV10 single point with band energies (24 atoms, 40 k-points, bands at 109 k-points): 6.5 min on 16 vCPUs (Intel Xeon).", "r²SCAN+rVV10 single point with band energies, 2 runs (24 atoms, 40 k-points): 4.1 min (bands at 15 k-points) and 4.6 min (bands at 17 k-points) on 4 vCPUs (Intel Xeon).", "Together these used 41 vCPU-hours."]}}